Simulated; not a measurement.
{"series": "Ions by the loss of X from B(OEt)X, in the gas", "what_changes": "the ligand X", "about": "These values are gathered from the members' own records, and the series may have further members that aren't given here. A pair of members is compared in the methods that have both. The methods disagree on it if two put it in opposite orders, each by more than any stated margin, and it's otherwise too close to tell if one is within that margin. Signs are counted likewise. A percentage is null where the mean size is within the margin. Agreement between methods doesn't show that they're right.", "quantities": [{"quantity": "the threshold at 0 K of dissociative attachment, with the electron on what is lost, in eV", "methods_and_checks": ["A threshold is the least energy that an electron has to bring for the parts at rest, with no barrier or resonance calculated, and a negative one means that the step gives out energy. Single points in PySCF, in a triple-zeta basis with diffuse functions (quadruple zeta for CCSD(T)), on ωB97X-D3(BJ) structures, with a shared spin–orbit shift and, unless the value is vertical, zero-point energy. A member may never have been made. Each ion has the lowest form that any start reached. Other isomers weren't searched for, and may lie lower. Thresholds of attachment aren't checked against measurements."], "members": [{"member": "e⁻ + BH(OEt) → B(OEt) + H⁻ (X = H)", "ωB97M-V": 1.48, "PBE0-D3(BJ)": 1.93, "r²SCAN-D4": 1.95, "B2GP-PLYP-D3(BJ)": 1.89, "CCSD(T)": 1.57}, {"member": "e⁻ + BMe(OEt) → B(OEt) + CH3⁻ (X = Me)", "ωB97M-V": 2.22, "PBE0-D3(BJ)": 2.68, "r²SCAN-D4": 2.68, "B2GP-PLYP-D3(BJ)": 2.43, "CCSD(T)": 2.23}, {"member": "e⁻ + BCl(OEt) → B(OEt) + Cl⁻ (X = Cl)", "ωB97M-V": -0.54, "PBE0-D3(BJ)": -0.1, "r²SCAN-D4": -0.03, "B2GP-PLYP-D3(BJ)": -0.33, "CCSD(T)": -0.48}, {"member": "e⁻ + B(OEt)2 → B(OEt) + OEt⁻ (X = OEt, ethoxo)", "ωB97M-V": 1.85, "PBE0-D3(BJ)": 2.21, "r²SCAN-D4": 2.23, "B2GP-PLYP-D3(BJ)": 2.04, "CCSD(T)": 1.89}], "agreement": {"margin": 0.05, "all methods": {"on_each_member's_sign": {"agree": 3, "disagree": 0, "too_close_to_tell": 1}, "on_each_pair's_order": {"agree": 6, "disagree": 0}}, "PBE0-D3(BJ) against ωB97M-V": {"on_each_member's_sign": {"agree": 4, "disagree": 0}, "on_each_pair's_order": {"agree": 6, "disagree": 0}, "mean_difference": 0.427, "mean_absolute_difference_as_percent_of_the_mean_size": 28.1, "mean_absolute_difference_in_changes_between_members_as_percent_of_their_mean_size": 3.6}, "r²SCAN-D4 against ωB97M-V": {"on_each_member's_sign": {"agree": 3, "disagree": 0, "too_close_to_tell": 1}, "on_each_pair's_order": {"agree": 6, "disagree": 0}, "mean_difference": 0.455, "mean_absolute_difference_as_percent_of_the_mean_size": 29.9, "mean_absolute_difference_in_changes_between_members_as_percent_of_their_mean_size": 4.6}, "B2GP-PLYP-D3(BJ) against ωB97M-V": {"on_each_member's_sign": {"agree": 4, "disagree": 0}, "on_each_pair's_order": {"agree": 6, "disagree": 0}, "mean_difference": 0.255, "mean_absolute_difference_as_percent_of_the_mean_size": 16.7, "mean_absolute_difference_in_changes_between_members_as_percent_of_their_mean_size": 7.6}, "CCSD(T) against ωB97M-V": {"on_each_member's_sign": {"agree": 4, "disagree": 0}, "on_each_pair's_order": {"agree": 6, "disagree": 0}, "mean_difference": 0.05, "mean_absolute_difference_as_percent_of_the_mean_size": 3.3, "mean_absolute_difference_in_changes_between_members_as_percent_of_their_mean_size": 3.0}}}, {"quantity": "the threshold at 0 K of dissociative ionisation, in eV", "methods_and_checks": ["A threshold is the least energy that an electron has to bring for the parts at rest, with no barrier or resonance calculated, and a negative one means that the step gives out energy. Single points in PySCF, in a triple-zeta basis with diffuse functions (quadruple zeta for CCSD(T)), on ωB97X-D3(BJ) structures, with a shared spin–orbit shift and, unless the value is vertical, zero-point energy. A member may never have been made. Each ion has the lowest form that any start reached. Other isomers weren't searched for, and may lie lower. The check that follows covers only the members that are marked as within it. On 16 measured thresholds of dissociative ionisation (of halomethanes, three hydrides and three carbonyls), ωB97M-V is off by a mean of 0.25 eV (2.1%), which passes the limit of 3% that was set beforehand, as do its trends."], "members": [{"member": "e⁻ + BH(OEt) → B(OEt)⁺ + H + 2 e⁻ (X = H)", "ωB97M-V": 11.07, "PBE0-D3(BJ)": 11.1, "r²SCAN-D4": 11.08, "B2GP-PLYP-D3(BJ)": 11.0, "CCSD(T)": 11.12}, {"member": "e⁻ + BMe(OEt) → B(OEt)⁺ + CH3 + 2 e⁻ (X = Me)", "ωB97M-V": 11.11, "PBE0-D3(BJ)": 11.2, "r²SCAN-D4": 11.0, "B2GP-PLYP-D3(BJ)": 10.99, "CCSD(T)": 11.11}, {"member": "e⁻ + BCl(OEt) → B(OEt)⁺ + Cl + 2 e⁻ (X = Cl)", "ωB97M-V": 11.88, "PBE0-D3(BJ)": 12.02, "r²SCAN-D4": 11.99, "B2GP-PLYP-D3(BJ)": 11.78, "CCSD(T)": 11.87}, {"member": "e⁻ + B(OEt)2 → B(OEt)⁺ + OEt + 2 e⁻ (X = OEt, ethoxo)", "note": "OEt keeps 1 imaginary mode, of up to 64i cm⁻¹, which pushing the atoms that way didn't remove.", "ωB97M-V": 12.23, "PBE0-D3(BJ)": 12.26, "r²SCAN-D4": 12.18, "B2GP-PLYP-D3(BJ)": 12.25, "CCSD(T)": 12.38}], "agreement": {"margin": 0.05, "all methods": {"on_each_member's_sign": {"agree": 4, "disagree": 0}, "on_each_pair's_order": {"agree": 5, "disagree": 1}}, "PBE0-D3(BJ) against ωB97M-V": {"on_each_member's_sign": {"agree": 4, "disagree": 0}, "on_each_pair's_order": {"agree": 5, "disagree": 0, "too_close_to_tell": 1}, "mean_difference": 0.0725, "mean_absolute_difference_as_percent_of_the_mean_size": 0.6, "mean_absolute_difference_in_changes_between_members_as_percent_of_their_mean_size": 9.2}, "r²SCAN-D4 against ωB97M-V": {"on_each_member's_sign": {"agree": 4, "disagree": 0}, "on_each_pair's_order": {"agree": 5, "disagree": 0, "too_close_to_tell": 1}, "mean_difference": -0.01, "mean_absolute_difference_as_percent_of_the_mean_size": 0.6, "mean_absolute_difference_in_changes_between_members_as_percent_of_their_mean_size": 16.9}, "B2GP-PLYP-D3(BJ) against ωB97M-V": {"on_each_member's_sign": {"agree": 4, "disagree": 0}, "on_each_pair's_order": {"agree": 5, "disagree": 0, "too_close_to_tell": 1}, "mean_difference": -0.0675, "mean_absolute_difference_as_percent_of_the_mean_size": 0.7, "mean_absolute_difference_in_changes_between_members_as_percent_of_their_mean_size": 10.6}, "CCSD(T) against ωB97M-V": {"on_each_member's_sign": {"agree": 4, "disagree": 0}, "on_each_pair's_order": {"agree": 5, "disagree": 0, "too_close_to_tell": 1}, "mean_difference": 0.0475, "mean_absolute_difference_as_percent_of_the_mean_size": 0.5, "mean_absolute_difference_in_changes_between_members_as_percent_of_their_mean_size": 12.5}}}, {"quantity": "the threshold at 0 K of dissociative attachment, with the electron on what remains, in eV", "methods_and_checks": ["A threshold is the least energy that an electron has to bring for the parts at rest, with no barrier or resonance calculated, and a negative one means that the step gives out energy. Single points in PySCF, in a triple-zeta basis with diffuse functions (quadruple zeta for CCSD(T)), on ωB97X-D3(BJ) structures, with a shared spin–orbit shift and, unless the value is vertical, zero-point energy. A member may never have been made. Each ion has the lowest form that any start reached. Other isomers weren't searched for, and may lie lower. Thresholds of attachment aren't checked against measurements."], "members": [{"member": "e⁻ + BH(OEt) → B(OEt)⁻ (as loosely held pieces) + H (X = H)", "note": "B(OEt)⁻ has 1 stretched or broken C–O bond (3.29 Å). Without the long bond, its pieces are BO (Hirshfeld charge -0.92) and C2H5 (Hirshfeld charge -0.08). So this value isn't comparable with an intact ion's.", "ωB97M-V": 1.45, "PBE0-D3(BJ)": 1.67, "r²SCAN-D4": 1.58, "B2GP-PLYP-D3(BJ)": 1.51, "CCSD(T)": 1.46}, {"member": "e⁻ + BMe(OEt) → B(OEt)⁻ (as loosely held pieces) + CH3 (X = Me)", "note": "B(OEt)⁻ has 1 stretched or broken C–O bond (3.29 Å). Without the long bond, its pieces are BO (Hirshfeld charge -0.92) and C2H5 (Hirshfeld charge -0.08). So this value isn't comparable with an intact ion's.", "ωB97M-V": 1.49, "PBE0-D3(BJ)": 1.77, "r²SCAN-D4": 1.5, "B2GP-PLYP-D3(BJ)": 1.5, "CCSD(T)": 1.44}, {"member": "e⁻ + BCl(OEt) → B(OEt)⁻ (as loosely held pieces) + Cl (X = Cl)", "note": "B(OEt)⁻ has 1 stretched or broken C–O bond (3.29 Å). Without the long bond, its pieces are BO (Hirshfeld charge -0.92) and C2H5 (Hirshfeld charge -0.08). So this value isn't comparable with an intact ion's.", "ωB97M-V": 2.25, "PBE0-D3(BJ)": 2.58, "r²SCAN-D4": 2.49, "B2GP-PLYP-D3(BJ)": 2.29, "CCSD(T)": 2.21}, {"member": "e⁻ + B(OEt)2 → B(OEt)⁻ (as loosely held pieces) + OEt (X = OEt, ethoxo)", "note": "B(OEt)⁻ has 1 stretched or broken C–O bond (3.29 Å). Without the long bond, its pieces are BO (Hirshfeld charge -0.92) and C2H5 (Hirshfeld charge -0.08). So this value isn't comparable with an intact ion's. OEt keeps 1 imaginary mode, of up to 64i cm⁻¹, which pushing the atoms that way didn't remove.", "ωB97M-V": 2.61, "PBE0-D3(BJ)": 2.83, "r²SCAN-D4": 2.68, "B2GP-PLYP-D3(BJ)": 2.76, "CCSD(T)": 2.71}], "agreement": {"margin": 0.05, "all methods": {"on_each_member's_sign": {"agree": 4, "disagree": 0}, "on_each_pair's_order": {"agree": 5, "disagree": 1}}, "PBE0-D3(BJ) against ωB97M-V": {"on_each_member's_sign": {"agree": 4, "disagree": 0}, "on_each_pair's_order": {"agree": 5, "disagree": 0, "too_close_to_tell": 1}, "mean_difference": 0.263, "mean_absolute_difference_as_percent_of_the_mean_size": 13.5, "mean_absolute_difference_in_changes_between_members_as_percent_of_their_mean_size": 9.2}, "r²SCAN-D4 against ωB97M-V": {"on_each_member's_sign": {"agree": 4, "disagree": 0}, "on_each_pair's_order": {"agree": 5, "disagree": 0, "too_close_to_tell": 1}, "mean_difference": 0.113, "mean_absolute_difference_as_percent_of_the_mean_size": 5.8, "mean_absolute_difference_in_changes_between_members_as_percent_of_their_mean_size": 17.7}, "B2GP-PLYP-D3(BJ) against ωB97M-V": {"on_each_member's_sign": {"agree": 4, "disagree": 0}, "on_each_pair's_order": {"agree": 5, "disagree": 0, "too_close_to_tell": 1}, "mean_difference": 0.065, "mean_absolute_difference_as_percent_of_the_mean_size": 3.3, "mean_absolute_difference_in_changes_between_members_as_percent_of_their_mean_size": 10.4}, "CCSD(T) against ωB97M-V": {"on_each_member's_sign": {"agree": 4, "disagree": 0}, "on_each_pair's_order": {"agree": 5, "disagree": 0, "too_close_to_tell": 1}, "mean_difference": 0.005, "mean_absolute_difference_as_percent_of_the_mean_size": 2.6, "mean_absolute_difference_in_changes_between_members_as_percent_of_their_mean_size": 11.8}}}]}